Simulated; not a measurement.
{"formula": "Ca2PaS4", "space_group": "Pbam", "property": "effective masses", "method": {"name": "r²SCAN without spin–orbit coupling or phonons, as the bare bands' conductivity masses, averaged over each edge's carriers at 300 K", "program": "The DFT code and BoltzTraP2 26.3.1"}, "notes": ["A carrier's mass is the harmonic mean over directions.", "The distance to the next band is the least at one k-point, among the states within 0.1 eV of the edge.", "The moments are held in their order, which a real crystal may have lost at 300 K. Another order, even of nearly the same energy, can halve or double a heavy mass.", "Values are capped at 50 mₑ. A heavier mass is only rough, and the interpolation's noise can make it far too light.", "In reality an actinide's 5f bands are much changed by spin–orbit coupling and by correlation, which are left out, so the figures for any edge that is made of them are only a rough guide.", "The remaining notes are on the crystal's structure and ground state.", "Few compounds of Pa have been made, so a missing competing phase is likelier than usual.", "A partly filled 5f shell has several states in r²SCAN, and a calculation can end in one that is up to 0.1 eV per atom above the lowest, with another gap and another ranking of the magnetic orders.", "r²SCAN puts the filled 5f levels of protactinium too high and the empty ones too low, so the real gap may be much wider than r²SCAN's.", "With spin–orbit coupling a gap in r²SCAN is usually too narrow, so it needn't be nearer the real one than the gap without.", "r²SCAN can choose the wrong magnetic order, or give one to a crystal that really has none."], "caution": "Some of these results are doubtful; see the notes after them.", "structure": {"cell": {"a": 7.059, "b": 12.04, "c": 4.107}, "sites": [["Ca", "4g", 0.0848, 0.3159, 0], ["Pa", "2b", 0, 0, 0.5], ["S", "4g", 0.2502, 0.0425, 0], ["S", "4h", 0.1353, 0.7896, 0.5]], "relaxed_in": "r²SCAN", "starting_structure": "a calculated one from the Alexandria database"}, "values": {"electron_mass_mₑ": 4.8, "electron_masses_by_direction_mₑ": {"along c": 2.5, "along a": 4.8, "along b": "over 50"}, "electron_density_of_states_mass_mₑ": 7.0, "effective_density_of_conduction_states_at_300_K_per_cm3": 4.7e+20, "distance_to_the_next_conduction_band_of_its_spin_eV": 0.0, "hole_mass_mₑ": "over 50", "hole_masses_by_direction_mₑ": {"along a": "over 50", "along c": "over 50", "along b": "over 50"}, "hole_density_of_states_mass_mₑ": 25, "effective_density_of_valence_states_at_300_K_per_cm3": 3.1e+21, "distance_to_the_next_valence_band_of_its_spin_eV": 0.0}, "ground_state": {"method": "r²SCAN", "program": "dft", "energy_above_hull_meV_per_atom": 40, "magnetic_order": "antiferromagnetic"}, "notes_on_the_results": {"notes": ["Electrons: 2.45 mₑ along c, 4.76 along a and 130 along b, with a harmonic mean of 4.79. Their density-of-states mass, with all bands and valleys, is 7.00 mₑ. Two bands of one spin meet at the edge, to within 5 meV.", "Holes: 100 mₑ along a, 360 along c and 420 along b, with a harmonic mean of 200. Their density-of-states mass, with all bands and valleys, is 25.0 mₑ. At the edge's own wavevector, the next band of its spin lies 0.01 eV lower. Among the states within 0.1 eV of the edge, that vertical distance falls to zero.", "The gap of these bands, 0.74 eV, is well under HSE06's, 2.10, so their edges may be other states than the real ones, or have other shapes.", "The magnetic cell is twice as large as the crystal's primitive cell. That folds the bands, so the next band can be the same one, brought from another wavevector.", "The remaining notes are on the crystal's structure and ground state.", "The ground state's moments on protactinium are the spins alone, without the orbital moments that spin–orbit coupling brings. The real moments on protactinium, and their order, may be quite different, or they may vanish."], "on_the_method": {"known_error": "We have no test on magnets or on bands as narrow as its electrons' and holes', whose masses depend strongly on the functional, and whose real carriers often hop as small polarons."}}, "run_times": {"this_property": ["r²SCAN single point with band energies, 5 runs (28 atoms, 72 k-points, spin-polarised): from 75 s (bands at 12 k-points) to 7.7 min (bands at 320 k-points) on 16 vCPUs (Intel Xeon), summing to 22 min.", "BoltzTraP2, band interpolation and Boltzmann transport (28 atoms, 20 bands, 157 irreducible k-points): 5 s on 4 vCPUs (AMD EPYC).", "Together these used 5.9 vCPU-hours."]}}